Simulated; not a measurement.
{"title": "Surface group's replacement, on hydroxylated β-Ga₂O₃(010), with 5.8 terminal OH and 5.8 bridging OH per nm²: MeOH replaces a surface OH with OMe, releasing H₂O", "sort": "surface group's replacement", "process": "Steps of this sort occur in a surface's treatment before or during atomic layer deposition. These molecules and this surface are one of many combinations that were calculated for comparison, and need not be a working process.", "equation": "OH* + MeOH → OMe* + H₂O", "notation": "A star marks what is bound to the surface.", "surface": "hydroxylated β-Ga₂O₃(010), with 5.8 terminal OH and 5.8 bridging OH per nm²", "molecules": ["MeOH, methanol", "H₂O, water"], "series": [{"series": "on several surfaces: MeOH replaces a surface OH with OMe, releasing H₂O", "what_changes": "the surface", "here": "hydroxylated β-Ga₂O₃(010), with 5.8 terminal OH and 5.8 bridging OH per nm²"}, {"series": "on hydroxylated β-Ga₂O₃(010), with 5.8 terminal OH and 5.8 bridging OH per nm²: HY replaces a surface OH with Y, releasing H₂O", "what_changes": "the molecule HY", "here": "MeOH"}], "method": {"slab": "The slab was cut from the bulk crystal, with 6 planes, of which the lowest 2 are held. Water was split on it, at places that were sought with the learned potential PET-MAD and ranked in r²SCAN+rVV10. Its back has the same ending, which is held too. The cell has r²SCAN+rVV10's own lattice constants. For this record DFT relaxed all but the 64 held atoms of the slab's 168 (Ga₄₈H₃₂O₈₈), in a periodic cell of 11.59 by 12.21 Å at 104° (1.37 nm²) that is 27.5 Å high.", "dft": "Plane-wave PAW DFT in our DFT code, with a cutoff of 540 eV (around which the plane waves fade out), the Γ point alone, Gaussian smearing of 0.01 eV and a dipole correction. Each gas is one molecule in a box, at the same cutoff. Structures were converged on r²SCAN+rVV10's own forces, to 0.03 eV/Å unless a doubt says otherwise, by our optimiser, in which a learned potential only chooses the next point. Each energy is then a single point with a search for lower electronic states, magnetic ones included. The values in HSE06-D3(BJ), rev-vdW-DF2, RPBE and ωB97M-V are such single points on r²SCAN+rVV10's structures, and not those methods' own minima or saddles. RPBE has no dispersion term, so can put a state that dispersion binds, as it does a large adsorbed molecule, far too high.", "search": "Paths were searched with the potential PET-MAD (PET-MAD-S 1.6, learned from r²SCAN without spin), with D3(BJ) added. From 8 choices of reacting atoms it relaxed 221 poses with the bonds half made, tried to climb from 32 of them to saddles, and drove the bonds from 20 other starts, and found 43 paths, repeats included. The choices were of these sorts: in place of an OH bonded to one Ga, with the molecule's hydrogen going straight to the OH; in place of an OH bonded to one Ga, with the molecule's proton passed on by an OH bonded to one Ga; at a Ga atom bonded to five O, beside an OH bonded to one Ga, with the molecule's hydrogen going straight to the OH; in place of an OH bonded to one Ga, with the molecule's proton passed on by an OH bonded to two Ga. A second learned potential made 166 further searches for saddles and relaxed 200 poses of the adsorbed gas. 5 of the lowest paths were then tried in DFT. The record gives one that runs downhill from the gas if there is one, and otherwise the lowest, preferring those without side reactions. Each saddle has a negative curvature in DFT, and was followed down on both sides. A lower path, or another reaction altogether, may exist. Any barrier between the gas and the path's start wasn't searched for in DFT.", "zero_point_terms": "They are harmonic, from the vibrations of 14 atoms at and around the reacting bonds, with all the others held. Each is for r²SCAN+rVV10's own states, and needn't suit a method whose value is between others.", "warnings": "The optimiser's points go through the program's interface for dynamics, which can warn of a trajectory's energy whenever the search jumps to an unrelated structure. A real change of electronic state at a given structure shows against its single point, and is then listed as a doubt."}, "known_errors": ["This sort of step hasn't been checked against measurements. Where 17 of our saddles' energies from the gas were set against experiments, mostly for small molecules on silicon and metals, r²SCAN+rVV10 was off by 0.38 eV on average (70% of their mean size), and too low in 16. On the same structures the error was 0.30 eV (55%) in rev-vdW-DF2, 0.28 eV (51%) in RPBE.", "In 97 random steps of this kind, searched with one potential, a second search with twice the tries found a path more than 0.1 eV lower, or one with no barrier, in 16, where barriers averaged 0.9 eV. Three slower ones hadn't ended, and neither search can find a mechanism that wasn't among its routes.", "On our structures, mostly of non-metals, VASP's single points repeated 133 of r²SCAN+rVV10's barriers to 0.008 eV on average (1% of their mean size), and 159 reaction energies to 0.012 eV (1%). A finer k-mesh moved such values by under 0.01 eV on average (under 1%), and by 0.17 eV at most.", "Energies are electronic ones, extrapolated to no smearing, with no zero-point, thermal or entropy terms and no spin–orbit coupling. They hold for this slab and coverage, and the slab's size wasn't varied for this case."], "doubts": ["Some of these results are doubtful; see the notes after them."], "reacting_bonds": {"site_and_mechanism": "in place of an OH bonded to one Ga, with the molecule's hydrogen going straight to the OH", "bonds_to_form": ["H174–O155", "Ga127–O170"], "bonds_to_break": ["O170–H174"], "bonds_free_to_break_or_stay": ["Ga127–O155"]}, "outcome": "One saddle was found on the path. The path's largest rise is from the adsorbed complex to the products apart.", "values": [{"quantity": "barrier", "definition": "The energy of the saddle less that of the adsorbed complex. The path itself starts 0.14 eV above the latter, and no barrier between those two was calculated.", "eV": {"r²SCAN+rVV10": 0.71, "HSE06-D3(BJ)": 0.67, "rev-vdW-DF2": 0.63, "RPBE": 0.62, "ωB97M-V": 0.82}, "agreement": "The slab's 4 methods with dispersion span 0.19 eV, or 27% of r²SCAN+rVV10's value.", "zero_point_term_to_add_eV": {"r²SCAN+rVV10": -0.11}}, {"quantity": "saddle's energy from the gas", "definition": "The energy of the saddle less that of the reactants apart. It's negative where the saddle lies below the gas's level.", "eV": {"r²SCAN+rVV10": -0.33, "HSE06-D3(BJ)": -0.21, "rev-vdW-DF2": -0.19, "RPBE": 0.56, "ωB97M-V": -0.21}, "agreement": "The slab's 4 methods with dispersion agree on the sign, and span 0.14 eV, or 42% of r²SCAN+rVV10's value. RPBE, without dispersion, has the opposite sign to r²SCAN+rVV10.", "zero_point_term_to_add_eV": {"r²SCAN+rVV10": -0.03}}, {"quantity": "reverse barrier", "definition": "The energy of the saddle less that of the path's end.", "eV": {"r²SCAN+rVV10": 0.31, "HSE06-D3(BJ)": 0.41, "rev-vdW-DF2": 0.38, "RPBE": 0.62, "ωB97M-V": 0.39}, "agreement": "The slab's 4 methods with dispersion span 0.10 eV, or 32% of r²SCAN+rVV10's value.", "zero_point_term_to_add_eV": {"r²SCAN+rVV10": -0.07}}, {"quantity": "largest rise", "definition": "Each method's own largest rise from one state to a later one, between the reactants and the products, among the states that it calculated. In r²SCAN+rVV10 it's from the adsorbed complex to the products apart.", "eV": {"r²SCAN+rVV10": 1.04, "HSE06-D3(BJ)": 0.87, "rev-vdW-DF2": 0.82, "RPBE": 0.62, "ωB97M-V": 1.0}, "agreement": "The slab's 4 methods with dispersion span 0.22 eV, or 21% of r²SCAN+rVV10's value.", "zero_point_term_to_add_eV": {"r²SCAN+rVV10": -0.13}}, {"quantity": "adsorption energy", "definition": "The energy of the adsorbed complex less that of the reactants apart. It's negative where the gas binds, before it reacts. Only places near the reacting sites were searched.", "eV": {"r²SCAN+rVV10": -1.04, "HSE06-D3(BJ)": -0.88, "rev-vdW-DF2": -0.82, "RPBE": -0.06, "ωB97M-V": -1.03}, "agreement": "The slab's 4 methods with dispersion agree on the sign, and span 0.22 eV, or 21% of r²SCAN+rVV10's value. RPBE, without dispersion, has the same sign as r²SCAN+rVV10.", "zero_point_term_to_add_eV": {"r²SCAN+rVV10": 0.08}}, {"quantity": "reaction energy", "definition": "The energy of the products apart less that of the reactants apart. It's negative where the step releases energy. The surface after was relaxed from this path's end, and may not be in its lowest form.", "eV": {"r²SCAN+rVV10": 0.0, "HSE06-D3(BJ)": -0.01, "rev-vdW-DF2": 0.0, "RPBE": 0.22, "ωB97M-V": -0.03}, "agreement": "The slab's 4 methods with dispersion span 0.03 eV.", "zero_point_term_to_add_eV": {"r²SCAN+rVV10": -0.05}}, {"quantity": "reaction energy before anything leaves", "definition": "The energy of the path's end less that of the reactants apart.", "eV": {"r²SCAN+rVV10": -0.64, "HSE06-D3(BJ)": -0.62, "rev-vdW-DF2": -0.57, "RPBE": -0.06, "ωB97M-V": -0.6}, "agreement": "The slab's 4 methods with dispersion agree on the sign, and span 0.07 eV, or 11% of r²SCAN+rVV10's value. RPBE, without dispersion, has the same sign as r²SCAN+rVV10.", "zero_point_term_to_add_eV": {"r²SCAN+rVV10": 0.04}}, {"quantity": "desorption energy of what leaves", "definition": "The energy of the products apart less that of the path's end. It includes the surface's relaxation afterwards, and no barrier to it was searched for.", "eV": {"r²SCAN+rVV10": 0.64, "HSE06-D3(BJ)": 0.61, "rev-vdW-DF2": 0.58, "RPBE": 0.28, "ωB97M-V": 0.57}, "agreement": "The slab's 4 methods with dispersion agree on the sign, and span 0.07 eV, or 11% of r²SCAN+rVV10's value. RPBE, without dispersion, has the same sign as r²SCAN+rVV10.", "zero_point_term_to_add_eV": {"r²SCAN+rVV10": -0.08}}], "rate_constants": {"about": "log₁₀ of rates in s⁻¹ over one saddle at one site, by harmonic transition-state theory. Each takes its method's energies, and r²SCAN+rVV10's quantum vibrations of the atoms that the zero-point terms cover, with those under 50 cm⁻¹ raised to that. The spread is that of the methods with dispersion. It isn't the whole error, since tunnelling, other paths, anharmonic motion and the other atoms' entropy are left out. None is given where a barrier is too low for the theory, or from a molecule that the method binds by under 3kT. They haven't been checked against measurements, and aren't rates of growth or etching.", "tables": [{"of": "From the gas over the saddle. It's for a free site and an ideal gas at 1 Torr, and holds while adsorbed molecules mostly desorb again. None is given where they would mostly fill the site. The products lie above this saddle, so the whole step can be far slower.", "rates": [{"celsius": 100, "log10_per_second": {"r²SCAN+rVV10": null, "HSE06-D3(BJ)": 4.1, "rev-vdW-DF2": 3.8, "RPBE": -6.3, "ωB97M-V": null}}, {"celsius": 200, "log10_per_second": {"r²SCAN+rVV10": 4.7, "HSE06-D3(BJ)": 3.4, "rev-vdW-DF2": 3.2, "RPBE": -4.8, "ωB97M-V": 3.4}, "spread_in_decades": 1.5}, {"celsius": 300, "log10_per_second": {"r²SCAN+rVV10": 4.1, "HSE06-D3(BJ)": 3.0, "rev-vdW-DF2": 2.8, "RPBE": -3.8, "ωB97M-V": 3.0}, "spread_in_decades": 1.3}, {"celsius": 400, "log10_per_second": {"r²SCAN+rVV10": 3.6, "HSE06-D3(BJ)": 2.7, "rev-vdW-DF2": 2.6, "RPBE": -3.0, "ωB97M-V": 2.7}, "spread_in_decades": 1.0}]}, {"of": "From the adsorbed complex over the saddle. The molecule can desorb instead, so this doesn't rank gases by how readily they react. The products lie above this saddle, so the whole step can be far slower.", "rates": [{"celsius": 100, "log10_per_second": {"r²SCAN+rVV10": 4.5, "HSE06-D3(BJ)": 5.0, "rev-vdW-DF2": 5.6, "RPBE": null, "ωB97M-V": 3.1}, "spread_in_decades": 2.5}, {"celsius": 200, "log10_per_second": {"r²SCAN+rVV10": 6.2, "HSE06-D3(BJ)": 6.7, "rev-vdW-DF2": 7.1, "RPBE": null, "ωB97M-V": 5.1}, "spread_in_decades": 2.0}, {"celsius": 300, "log10_per_second": {"r²SCAN+rVV10": 7.3, "HSE06-D3(BJ)": 7.7, "rev-vdW-DF2": 8.1, "RPBE": null, "ωB97M-V": 6.4}, "spread_in_decades": 1.7}, {"celsius": 400, "log10_per_second": {"r²SCAN+rVV10": 8.1, "HSE06-D3(BJ)": 8.4, "rev-vdW-DF2": 8.8, "RPBE": null, "ωB97M-V": 7.4}, "spread_in_decades": 1.4}]}, {"of": "Backwards from the path's end over the saddle. The molecule can desorb instead, so this doesn't rank gases by how readily they react.", "rates": [{"celsius": 100, "log10_per_second": {"r²SCAN+rVV10": 8.8, "HSE06-D3(BJ)": 7.4, "rev-vdW-DF2": 7.8, "RPBE": 4.5, "ωB97M-V": 7.7}, "spread_in_decades": 1.4}, {"celsius": 200, "log10_per_second": {"r²SCAN+rVV10": 9.4, "HSE06-D3(BJ)": 8.4, "rev-vdW-DF2": 8.7, "RPBE": 6.1, "ωB97M-V": 8.6}, "spread_in_decades": 1.0}, {"celsius": 300, "log10_per_second": {"r²SCAN+rVV10": 9.9, "HSE06-D3(BJ)": 9.0, "rev-vdW-DF2": 9.2, "RPBE": 7.1, "ωB97M-V": 9.2}, "spread_in_decades": 0.9}, {"celsius": 400, "log10_per_second": {"r²SCAN+rVV10": 10.2, "HSE06-D3(BJ)": 9.4, "rev-vdW-DF2": 9.6, "RPBE": 7.8, "ωB97M-V": 9.6}, "spread_in_decades": 0.8}]}]}, "notes": ["A separate search over sites and conformers found no product of this equation alone that lies more than 0.05 eV below this path's."], "states": {"about": "All of these are r²SCAN+rVV10's, unless a key names another method. An atom's number is its place in the cell, and a bonded neighbour is any atom within about 1.3 times the sum of the covalent radii, which at a saddle can be a mere contact. Energies count from the surface before the step, with any arriving gas far away. An imaginary wavenumber is from DFT's curvature along a direction that the optimiser's model gave, so its size is a lower limit. Stiff vibrations are the harmonic ones above 1300 cm⁻¹, of the atoms around the reacting bonds alone. A slab's gap and edges are those of the whole thin slab at its k-points, surface states and underside included, so they aren't the material's own. Where a molecule has no bound empty level, its LUMO is a state of its box. The dipole is the whole cell's, and is positive where its positive end is on top.", "in_order": [{"state": "the surface before the step", "is": "a minimum", "lengths_Å": {"Ga127–O155": 1.86}, "stiff_vibrations_per_cm": [3319, 3830], "bonded_neighbours_Å": {"Ga127": "O155 1.86, O129 1.88, O107 1.88, O135 1.94, O112 2.06", "O155": "H161 0.96, Ga127 1.86"}, "bader_charges_e": {"Ga127": 2.0, "O155": -1.25}, "gap_eV": {"r²SCAN+rVV10": 3.46, "HSE06-D3(BJ)": 4.69}, "band_edges_from_the_vacuum_eV": {"r²SCAN+rVV10": {"highest_filled": -6.92, "lowest_empty": -3.46}, "HSE06-D3(BJ)": {"highest_filled": -7.78, "lowest_empty": -3.09}}, "dipole_e_Å": -0.04}, {"state": "the arriving gas", "is": "a molecule of CH₄O", "lengths_Å": {"O170–H174": 0.96}, "stiff_vibrations_per_cm": [1376, 1474, 1495, 1508, 2990, 3036, 3114, 3831], "bonded_neighbours_Å": {"O170": "H174 0.96, C169 1.42", "H174": "O170 0.96"}, "bader_charges_e": {"O170": -1.11, "H174": 0.56}, "homo_lumo_gap_eV": {"r²SCAN+rVV10": 6.43, "HSE06-D3(BJ)": 7.07}}, {"state": "the adsorbed complex", "is": "a minimum off the path, the lowest that was found with the gas whole, which may lie at another site", "energy_eV": -1.04, "lengths_Å": {"O170–H174": 0.97, "O170–Ga126": 2.11, "H174–Ga126": 2.61}, "bonded_neighbours_Å": {"Ga126": "O131 1.91, O106 1.91, O154 1.92, O138 1.97, O114 2.09, O170 2.11", "O170": "H174 0.97, C169 1.44, Ga126 2.11", "H174": "O170 0.97"}, "bader_charges_e": {"Ga126": 2.05, "O170": -1.18, "H174": 0.62, "sum over the atoms from the gas": 0.05}, "gap_eV": {"r²SCAN+rVV10": 3.49, "HSE06-D3(BJ)": 4.71}, "dipole_e_Å": 0.24, "other_bonds_since_the_reactants": "Ga126–O170 formed"}, {"state": "the path's start", "is": "a minimum", "energy_eV": -0.91, "lengths_Å": {"H174–O155": 3.25, "Ga127–O170": 2.1, "O170–H174": 0.97, "Ga127–O155": 1.89}}, {"state": "the saddle", "is": "a saddle", "energy_eV": -0.33, "lengths_Å": {"H174–O155": 1.13, "Ga127–O170": 1.96, "O170–H174": 1.31, "Ga127–O155": 2.22}, "angles_deg": {"O170–H174–O155": 146, "Ga127–O155–H174": 69, "H174–O170–Ga127": 77, "O155–Ga127–O170": 67}, "imaginary_wavenumber_per_cm": 421, "bonded_neighbours_Å": {"Ga127": "O129 1.90, O135 1.94, O107 1.95, O170 1.96, O112 2.01, O155 2.22", "O155": "H161 0.97, H174 1.13, Ga127 2.22", "O170": "C169 1.41, Ga127 1.96", "H174": "O155 1.13"}, "bader_charges_e": {"Ga127": 2.03, "O155": -1.27, "O170": -1.21, "H174": 0.63}, "gap_eV": {"r²SCAN+rVV10": 3.19, "HSE06-D3(BJ)": 4.39}, "dipole_e_Å": 0.04}, {"state": "the path's end", "is": "a minimum", "energy_eV": -0.64, "lengths_Å": {"H174–O155": 1.0, "Ga127–O170": 1.85, "O170–H174": 1.59, "Ga127–O155": 3.91}, "bonded_neighbours_Å": {"Ga127": "O170 1.85, O107 1.88, O129 1.90, O135 1.95, O112 2.03", "O155": "H161 0.96, H174 1.00", "O170": "C169 1.42, Ga127 1.85", "H174": "O155 1.00"}, "bader_charges_e": {"Ga127": 2.0, "O155": -1.23, "O170": -1.22, "H174": 0.65}, "gap_eV": {"r²SCAN+rVV10": 3.08, "HSE06-D3(BJ)": 4.3}, "dipole_e_Å": 0.0}, {"state": "the surface after the step", "is": "a minimum", "lengths_Å": {"Ga127–O170": 1.86}, "stiff_vibrations_per_cm": [1477, 1495, 1506, 2977, 3036, 3063, 3365], "bonded_neighbours_Å": {"Ga127": "O170 1.86, O129 1.88, O107 1.88, O135 1.95, O112 2.06", "O170": "C169 1.42, Ga127 1.86"}, "bader_charges_e": {"Ga127": 2.0, "O170": -1.24}, "gap_eV": {"r²SCAN+rVV10": 3.2, "HSE06-D3(BJ)": 4.4}, "band_edges_from_the_vacuum_eV": {"r²SCAN+rVV10": {"highest_filled": -6.54, "lowest_empty": -3.34}, "HSE06-D3(BJ)": {"highest_filled": -7.38, "lowest_empty": -2.98}}, "dipole_e_Å": 0.05}, {"state": "the leaving gas", "is": "a molecule of H₂O", "lengths_Å": {"H174–O155": 0.96}, "stiff_vibrations_per_cm": [1642, 3810, 3912], "bonded_neighbours_Å": {"O155": "H161 0.96, H174 0.96", "H174": "O155 0.96"}, "bader_charges_e": {"O155": -1.14, "H174": 0.57}, "homo_lumo_gap_eV": {"r²SCAN+rVV10": 7.22, "HSE06-D3(BJ)": 7.97}}]}, "structures": {"about": "Positions in Å of the reacting groups and the atoms that hold them, with the vacuum along +z. The slab is periodic in its plane, so two bonded atoms may be printed a cell apart. The minima and saddles are r²SCAN+rVV10's.", "the path's start": "O107 4.42 7.83 14.07; O112 7.04 7.94 14.16; Ga127 5.55 7.85 15.64; O129 5.82 9.72 15.57; O135 5.85 5.89 15.64; O155 4.21 7.58 16.95; H161 3.61 8.32 17.00; C169 6.83 8.30 18.41; O170 7.06 7.76 17.09; H171 6.12 7.69 18.96; H172 7.79 8.38 18.93; H173 6.41 9.29 18.26; H174 7.38 6.85 17.11", "the saddle": "O107 4.45 7.83 14.12; O112 7.07 7.95 14.18; Ga127 5.69 7.85 15.63; O129 5.82 9.74 15.55; O135 5.78 5.91 15.61; O155 3.98 7.64 17.04; H161 3.46 8.46 17.06; C169 6.89 8.65 18.30; O170 6.27 7.66 17.49; H171 6.87 8.31 19.34; H172 7.93 8.78 18.00; H173 6.38 9.61 18.23; H174 4.96 7.69 17.59", "the path's end": "O107 4.40 7.85 14.08; O112 7.05 7.94 14.17; Ga127 5.56 7.87 15.55; O129 5.86 9.74 15.53; O135 5.86 5.95 15.63; O155 2.47 7.10 17.82; H161 1.85 7.82 17.99; C169 5.71 8.30 18.33; O170 4.88 7.84 17.28; H171 5.13 8.33 19.25; H172 6.56 7.62 18.49; H173 6.09 9.31 18.13; H174 3.37 7.51 17.69"}, "notes_on_the_results": {"doubts": ["In the adsorbed complex, from which the barrier counts, the gas is bonded to Ga126 and not to the reacting site. It binds there by 1.04 eV in r²SCAN+rVV10, so much of that value may be its release, and not the reaction's own barrier."]}, "run_times": ["search for the step's paths with the learned potential PET-MAD and D3(BJ) (174 atoms): 6,954 s on 16 vCPUs (AMD EPYC).", "first guesses at the step's saddles with the learned potential PET-MAD and D3(BJ) (174 atoms): 687 s on 16 vCPUs (AMD EPYC).", "searches for saddles and their ends with a learned potential, and not DFT, 3 runs (174 atoms): 32 to 314 s each on one shared H100.", "turning groups about their bonds, with no energies: 4 s on 4 vCPUs (AMD EPYC).", "relaxations with a learned potential, and not DFT, 2 runs (171 to 174 atoms): 21 to 43 s each on one shared H100.", "checks of the proposed structures with the learned potential PET-MAD and D3(BJ), 2 runs (174 atoms): 60 to 321 s each on 8 vCPUs (AMD EPYC, Intel Xeon).", "r²SCAN+rVV10 relaxation in our DFT code, with the learned potential PET-MAD choosing the steps, 10 runs (168 to 174 atoms): 39 to 239 s each on 16 vCPUs (AMD EPYC, Intel Xeon).", "r²SCAN+rVV10 single point in our DFT code, with a search for lower electronic states, 13 runs (168 to 174 atoms): 55 to 354 s each on 16 vCPUs (AMD EPYC, Intel Xeon).", "r²SCAN+rVV10 relaxation of a molecule in our DFT code, with the learned potential PET-MAD choosing the steps, 2 runs (3 to 6 atoms): 16 to 17 s each on 8 vCPUs (AMD EPYC).", "r²SCAN+rVV10 single point of a molecule in our DFT code, with a search for lower electronic states, 2 runs (3 to 6 atoms): 17 to 18 s each on 8 vCPUs (AMD EPYC).", "r²SCAN+rVV10 search for saddles and their ends in our DFT code, with the learned potential PET-MAD choosing the steps (174 atoms): 1,092 s on 16 vCPUs (AMD EPYC).", "search for the lowest product with the learned potential PET-MAD and D3(BJ) (174 atoms): 543 s on 16 vCPUs (AMD EPYC).", "rev-vdW-DF2 single point of a molecule in our DFT code, with a search for lower electronic states, 2 runs (3 to 6 atoms): 11 to 13 s each on 8 vCPUs (AMD EPYC).", "RPBE single point of a molecule in our DFT code, with a search for lower electronic states, 2 runs (3 to 6 atoms): 7 to 10 s each on 8 vCPUs (AMD EPYC).", "HSE06-D3(BJ) single point of a molecule in our DFT code, with a search for lower electronic states, 2 runs (3 to 6 atoms): 14 to 17 s each on 8 vCPUs (AMD EPYC).", "ωB97M-V single point of a molecule in our DFT code, with a search for lower electronic states, 2 runs (3 to 6 atoms): 53 to 165 s each on 8 vCPUs (AMD EPYC, Intel Xeon).", "rev-vdW-DF2 single point in our DFT code, with a search for lower electronic states (168 atoms): 60 s on 16 vCPUs (AMD EPYC).", "RPBE single point in our DFT code, with a search for lower electronic states (168 atoms): 49 s on 16 vCPUs (Intel Xeon).", "HSE06-D3(BJ) single point in our DFT code, with a search for lower electronic states (168 atoms): 18 s on one H200.", "ωB97M-V single point in our DFT code, with a search for lower electronic states (168 atoms): 33 s on one H200.", "rev-vdW-DF2 single points on 4 structures in our DFT code, with a search for lower electronic states (174 atoms): 221 s on 16 vCPUs (AMD EPYC).", "RPBE single points on 4 structures in our DFT code, with a search for lower electronic states (174 atoms): 173 s on 16 vCPUs (AMD EPYC).", "HSE06-D3(BJ) single points on 4 structures in our DFT code, with a search for lower electronic states (174 atoms): 71 s on one H100.", "ωB97M-V single points on 4 structures in our DFT code, with a search for lower electronic states (174 atoms): 150 s on one H100.", "r²SCAN+rVV10 force constants by finite differences in our DFT code, 5 runs (168 to 174 atoms): 779 to 2,905 s each on 16 vCPUs (AMD EPYC, Intel Xeon).", "r²SCAN+rVV10 force constants by finite differences in our DFT code, 2 runs (3 to 6 atoms): 54 to 66 s each on 8 vCPUs (AMD EPYC)."]}